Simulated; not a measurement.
{"formula": "NaLiZn2Cl6", "space_group": "C2/c", "property": "spin–orbit splittings at the band edges", "method": {"name": "r²SCAN with spin–orbit coupling", "program": "dft", "known_error": "In our tests on 11 semiconductors with no atom heavier than tellurium, r²SCAN's split-off energies were typically 5% under the measured ones (in Carrier and Wei, arXiv:cond-mat/0403409), while its gaps are usually too narrow, and its spin splittings have had only one test against measurement (Sakano et al., arXiv:1205.3005)."}, "notes": ["The bands, and so the gap, were made self-consistent with spin–orbit coupling, with no atom moved.", "The crystal has an inversion, which with time reversal keeps every level twofold, so no band's spins are split.", "The remaining notes are on the crystal's structure and ground state.", "The gap of a halide in r²SCAN+rVV10 is typically 25 to 35% too narrow, by our tests."], "caution": "The crystal's structure or ground state is in some doubt; see the notes after the results.", "structure": {"cell": {"a": 12.234, "b": 11.495, "c": 6.477, "beta": 100.4}, "sites": [["Na", "4e", 0, 0.0928, 0.25], ["Li", "4e", 0, 0.7374, 0.25], ["Zn", "8f", 0.1914, 0.4108, 0.2875], ["Cl", "8f", 0.1216, 0.0936, 0.6429], ["Cl", "8f", 0.1198, 0.2589, 0.0992], ["Cl", "8f", 0.1321, 0.4203, 0.6078]], "relaxed_in": "r²SCAN+rVV10", "starting_structure": "a calculated one from the Alexandria database"}, "values": {"r²SCAN_gap_without_the_coupling_eV": 4.73, "r²SCAN_gap_with_the_coupling_eV": 4.73, "valence_top_at": "Γ", "conduction_bottom_at": "Γ", "valence_spin_splitting_meV": 0, "valence_spin_splitting_coefficient_α_eV_Å": 0, "conduction_spin_splitting_meV": 0, "conduction_spin_splitting_coefficient_α_eV_Å": 0}, "ground_state": {"method": "r²SCAN+rVV10", "program": "dft", "energy_above_hull_meV_per_atom": 14, "magnetic_order": "none"}, "notes_on_the_results": {"notes": ["Without the coupling, neither edge is a threefold level that lies clear of the other bands, so no split-off energy is given.", "The remaining notes are on the crystal's structure and ground state.", "The crystal's relaxation moved far from the starting structure."]}, "run_times": {"this_property": ["r²SCAN single point (20 atoms, 24 k-points): 8 s on 4 vCPUs (AMD EPYC).", "r²SCAN single point (20 atoms, 90 k-points): 8 s on 16 vCPUs (Intel Xeon).", "r²SCAN single point with band energies (20 atoms, 24 k-points, bands at 80 k-points): 17 s on 16 vCPUs (Intel Xeon).", "r²SCAN single point with band energies (20 atoms, 24 k-points, bands at 11 k-points): 12 s on 4 vCPUs (AMD EPYC).", "r²SCAN+SOC single point with band energies (20 atoms, 24 k-points, with a search for the band edges over many further k-points): 22 s on 16 vCPUs (Intel Xeon).", "Together these used 14 vCPU-minutes."]}}